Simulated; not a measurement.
{"step": "cyclo[CH(SiCl)CHCHCHCH]* → (Cp)* + SiCl*", "abbreviations": {"Cp": "cyclopentadienyl, C5H5"}, "face": "δ-Ni₂Si(100)", "about": "Part of a network of reactions for the thermal atomic layer deposition of Ni2Si on itself. The slab was cut from the crystal at rev-vdW-DF2's lattice (a = 5.016, b = 3.715, c = 7.040 Å), and is 6.9 Å thick, with its lowest 44% of atoms held and Ni outermost. In rev-vdW-DF2 it had the lowest surface energy, by only 1 to 3%, of 57 endings of 9 low-index faces that aren't polar, each in its smallest cell, at chemical potentials midway between those of the film's equilibria with its two neighbouring solids. In rev-vdW-DF2's tests of this slab with Cl, CO and an adatom, a finer k-mesh than the energies' moved an energy of adsorption by up to 0.007 eV (0.5%), a wider cell (where the site was the same) by 0.009 eV (0.7%), and more held layers by 0.07 eV (5.0%), where the percentages are of those energies' mean size. The film is taken to be this form of the crystal, though it may grow in another, or be amorphous.", "method": "Plane-wave PAW DFT in our DFT code. rev-vdW-DF2 made the structures and vibrations, from starts that learned potentials proposed, and r²SCAN+rVV10, optB88-vdW and RPBE are single points on those structures. optB88-vdW is close kin to rev-vdW-DF2, so their agreement shows little, and RPBE has no dispersion, so it binds large fragments too weakly. A star marks what is adsorbed. Each fragment is alone in its cell on a clean face, where a film that grows is crowded and rough. Energies are electronic, with no zero-point energy unless they say so. The slab is Ni48Si24, with its lowest 32 atoms held, in a cell of 1.05 nm² by 22.5 Å, with a dipole correction. Its k-mesh is 2×2 shifted for structures and 3×3 for energies, which are extrapolated from a Gaussian smearing of 0.2 eV. Each energy had a search for lower electronic states. rev-vdW-DF2's also tested for a magnet, and the other methods have spin only where it found one. Wavenumbers are with the slab held still, so by the reduced mass the stretch of a bond to one of its atoms is too low, by up to about half where that atom is much the lighter. Reactants and products are each at their lowest found, and apart, from runs that aren't among those timed here. Atoms count as bonded within 1.22 times the sum of their covalent radii plus 0.1 Å, and hollows of different stacking aren't told apart.", "search": "The learned potential PET-MAD began 18 scans and 40 guesses with the bonds half made, and refined the lowest, which it also tried at 24 other places. Another learned potential climbed from 32 copies of the lowest tops. DFT tried 3 of the lowest paths, and a lower one may exist. Moves between sites and conformers are taken to be faster than the step. One calculator jumped between all these structures, which is the likely cause of any warning on its trajectory's energy.", "known_errors": ["Against 15 barriers of small molecules on Ru, Rh, Ir and NiAl, derived from measurements (three are those of functionals that match molecular beams, one of them RPBE), the mean absolute error was 0.41 eV (46% of the mean size) in rev-vdW-DF2, 0.50 (55%) in r²SCAN+rVV10, 0.35 (39%) in optB88-vdW and 0.16 (18%) in RPBE. On average rev-vdW-DF2 put the 7 from the gas 0.56 eV (77%) too low, the 5 splittings on the surface 0.29 eV (31%) too low and the 3 recombinations 0.28 eV (22%) too high. In rev-vdW-DF2, 29 differences between them of over 0.2 eV (0.87 on average) were 58% off, and 86% had the right sign. So rev-vdW-DF2 missed our pass mark (0.2 eV and 25%, with differences under 50% off and 85% right in sign). RPBE met it. Trends between faces are barely tested. No measured case had a halogen, a precursor or a large ligand, or was on Mo or a silicide.", "A random 162 steps were searched again on PET-MAD alone, about three times as hard and from another seed. In rev-vdW-DF2 its top was over 0.1 eV lower (about 14% of a typical barrier) in 24, and that much higher in 11. Only 10 of the lower ones were converged saddles that lead to the products, and those were at most 0.5 eV lower.", "As a test of the program alone, VASP made r²SCAN+rVV10 single points on the same structures for 1099 steps of smaller fragments without spin. Its barriers differed from our DFT code's by a mean 0.004 eV (0.6% of their mean size), and by at most 0.03."], "outcome": "The top is a saddle that was converged on DFT's forces, with a negative curvature along its mode. DFT relaxations from its two sides gave the structures before and after it. Those could stop at 0.05 eV/Å, so either may be a shelf and no true minimum. The Si–C distance is already 2.43 Å in the minimum before this saddle, which is past what counts as a bond. DFT also followed that first stretch, and its top lies 0.02 eV lower in rev-vdW-DF2, though that is no converged saddle.", "top_above_the_reactants_eV": {"rev-vdW-DF2": 0.65, "r²SCAN+rVV10": 0.67, "optB88-vdW": 0.58, "RPBE": 0.61, "range": "0.09 eV, 14% of their mean size (0.09 eV without RPBE)"}, "reaction_energy_eV": {"rev-vdW-DF2": 0.19, "r²SCAN+rVV10": 0.38, "optB88-vdW": 0.14, "RPBE": -0.05, "range": "0.43 eV, 226% of their mean size (0.24 eV without RPBE)", "signs": "differ, but only by RPBE's"}, "rates": {"about": "By transition-state theory, at kT/h over the highest in free energy of the top and the two sides, with no tunnelling, diffusion or count of equivalent paths. Where two fragments meet, a constant is per site, and is to be multiplied by both coverages. The adsorbate's atoms vibrate harmonically on a rigid slab, with imaginary modes and those under 50 cm⁻¹ raised to that, which understates the entropy of what is loosely bound.", "°C": [200, 300, 400], "forward": {"rev-vdW-DF2_zero_point_change_to_the_top_eV": -0.02, "rev-vdW-DF2_prefactor_over_the_top_at_300_°C_per_s": "2.5e+13", "log10_rate_constant_per_s": {"rev-vdW-DF2": [6.6, 7.8, 8.7], "r²SCAN+rVV10": [6.4, 7.7, 8.6], "optB88-vdW": [7.4, 8.5, 9.3], "RPBE": [7.0, 8.2, 9.0], "range": [1.0, 0.8, 0.7], "range_without_RPBE": [1.0, 0.8, 0.7]}}, "backward": {"rev-vdW-DF2_zero_point_change_to_the_top_eV": 0.05, "rev-vdW-DF2_prefactor_over_the_top_at_300_°C_per_s": "1.1e+12", "log10_rate_constant_per_s": {"rev-vdW-DF2": [6.7, 7.6, 8.3], "r²SCAN+rVV10": [8.5, 9.1, 9.5], "optB88-vdW": [7.0, 7.8, 8.4], "RPBE": [4.5, 5.8, 6.7], "range": [4.0, 3.3, 2.8], "range_without_RPBE": [1.8, 1.5, 1.2]}}}, "in_rev-vdW-DF2": {"apart": {"cyclo[CH(SiCl)CHCHCHCH]*": "Si to 3 Ni and 3 Si; C to 1 Ni (×4)", "(Cp)*": "C to 1 Ni (×5)", "SiCl*": "Si to 4 Ni and 1 Si"}, "along_the_path": {"before": {"eV_against_the_top_on_the_structures_mesh": -0.02, "parting_Si2–C3_Å": 2.43, "bonded": "Si to 2 Ni and 1 Si; C to 1 Ni (×3)"}, "top": {"eV_against_the_top_on_the_structures_mesh": 0.0, "parting_Si2–C3_Å": 2.82, "bonded": "Si to 3 Ni and 3 Si; C to 1 Ni (×3)"}, "after": {"eV_against_the_top_on_the_structures_mesh": -0.12, "parting_Si2–C3_Å": 3.61, "bonded": "Si to 4 Ni and 3 Si; C to 1 Ni (×3)"}}, "at_the_top": {"bonds_to_the_slab_Å": {"Si2–Ni(s)": [2.23, 2.23, 2.65], "Si2–Si(s)": [2.58, 2.89, 2.91], "C5–Ni(s)": [2.11], "C7–Ni(s)": [2.23], "C9–Ni(s)": [2.07]}, "own_bonds_Å": {"Cl1–Si2": 2.12, "C3–C5": 1.45, "C5–C7": 1.42, "C7–C9": 1.47, "C3–C11": 1.4, "C9–C11": 1.45}, "bader_charge_e": 0.06, "bader_charges_e": {"Cl1": -0.73, "Si2": 1.03, "C3": -0.08, "C5": -0.12, "C7": -0.1, "C9": -0.15, "C11": -0.08}, "work_function_eV": {"clean": 4.95, "with_it": 4.64}, "d_band_centre_of_the_bonded_atoms_when_clean_eV": -1.52, "largest_move_of_a_slab_atom_Å": 0.44, "wavenumbers_cm-1": "36i 66 72 95 112 138 174 189 261 283 291 473 572 591 679 731 769 794 805 857 876 957 982 1025 1042 1077 1229 1278 1333 1371 1411 3023 3090 3109 3126 3142", "structure_Å": "Cl1 0.00 0.00 2.35; Si2 -0.82 -1.01 0.68; C3 -1.51 -2.93 2.62; H4 -0.56 -2.63 3.05; C5 -1.83 -4.27 2.19; H6 -1.24 -5.15 2.44; C7 -3.19 -4.28 1.81; H8 -3.83 -5.16 1.74; C9 -3.73 -2.92 1.94; H10 -4.76 -2.77 2.28; C11 -2.65 -2.13 2.50; H12 -2.75 -1.10 2.84; Ni(s) -0.44 -0.65 -1.93; Si(s) -2.12 -2.41 -1.06; Si(s) -0.98 1.56 -0.63; Si(s) 1.79 -1.07 -0.61; Ni(s) -2.48 -0.18 -0.56; Ni(s) 0.12 -2.66 -0.51; Ni(s) -1.77 -4.48 0.10; Ni(s) -4.17 -2.15 0.08"}}, "run_times": ["a search for a fragment's poses with the learned potential PET-MAD (84 atoms): 729 s on 16 vCPUs (AMD EPYC).", "a search for a step's saddles with the learned potential PET-MAD (84 atoms): 1,435 s on 16 vCPUs (AMD EPYC).", "rev-vdW-DF2 search for a saddle and its ends in our DFT code, with the learned potential PET-MAD choosing the steps, 3 runs (84 atoms): 260 to 537 s each on 16 vCPUs (AMD EPYC).", "rev-vdW-DF2 relaxation of a slab in our DFT code (72 atoms): 23 s on 16 vCPUs (AMD EPYC).", "rev-vdW-DF2 single point on a slab in our DFT code, with a search for lower electronic states, 3 runs (72 to 84 atoms): 21 to 322 s each on 16 vCPUs (AMD EPYC, Intel Xeon).", "r²SCAN+rVV10 single point on a slab in our DFT code, with a search for lower electronic states, 2 runs (72 to 84 atoms): 89 to 622 s each on 16 vCPUs (AMD EPYC, Intel Xeon).", "optB88-vdW single point on a slab in our DFT code, with a search for lower electronic states, 2 runs (72 to 84 atoms): 32 to 43 s each on 16 vCPUs (AMD EPYC).", "RPBE single point on a slab in our DFT code, with a search for lower electronic states, 2 runs (72 to 84 atoms): 26 to 92 s each on 16 vCPUs (AMD EPYC, Intel Xeon).", "searches for saddles and their ends with a learned potential, and not DFT (84 atoms): 36 s on one shared H100.", "rev-vdW-DF2 force constants of an adsorbate by finite differences in our DFT code, 2 runs (84 atoms): 572 to 1,315 s each on 16 vCPUs (AMD EPYC, Intel Xeon)."]}